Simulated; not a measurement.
{"formula": "LaCeSbO2", "space_group": "I4mm", "property": "altermagnetism and spin splitting", "method": {"name": "r²SCAN", "program": "dft", "known_error": "Its classing of a given order agreed with a second analysis for all 137 antiferromagnets in our tests, so it is as sure as the calculated order and structure."}, "notes": ["These values belong to the calculated collinear order, which may well not be the real one, and another order would have others.", "In the calculated order, spins are opposed in half of the Ce–Ce pairs at 4.02 Å and in all at 5.69 Å. The real crystal's pattern can be another.", "The values leave out spin–orbit coupling.", "The remaining notes are on the crystal's structure and ground state.", "r²SCAN leaves the 4f electron of trivalent Ce at the Fermi level, which can make an insulator a metal. A partly filled 4f shell has several states in r²SCAN, and a calculation can end in one that is up to 0.1 eV per atom above the lowest.", "Without a U, r²SCAN can turn an insulating oxide or halide with moments into a metal.", "r²SCAN can give a metal moments that are too large, or that the real one lacks, and can choose the wrong order."], "caution": "The crystal's structure or ground state is in some doubt; see the notes after the results.", "values": {"is_altermagnet": false, "largest_spin_moment_within_a_sphere_μB": 0.63}, "structure": {"cell": {"a": 4.024, "c": 13.398}, "sites": [["La", "2a", 0, 0, 0], ["Ce", "2a", 0, 0, 0.3179], ["Sb", "2a", 0, 0, 0.6622], ["O", "4b", 0, 0.5, 0.4036]], "relaxed_in": "r²SCAN", "starting_structure": "a calculated one from the Alexandria database"}, "ground_state": {"method": "r²SCAN", "program": "dft", "energy_above_hull_meV_per_atom": 0, "magnetic_order": "antiferromagnetic"}, "notes_on_the_results": {"notes": ["It isn't an altermagnet, since a translation takes one spin's atoms to the other's, which makes the two spins' bands the same at every k-point. None of the orders that were searched is one.", "The remaining notes are on the crystal's structure and ground state.", "In its magnetic order, a distortion strains the crystal by up to 0.4%, which is averaged out in the structure that is given."]}}